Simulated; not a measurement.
{"material": "amorphous SiO₂/largely crystalline HfO₂ with an oxide layer of 75% Rb and 25% Ti", "family": "dipole layers between amorphous silica and largely crystalline hafnia", "design": {"dopant": "Ti", "codopant": "Rb", "share": 75}, "added_cations_1e14_per_cm2": {"Rb": 5.44, "Ti": 1.81}, "method": "Learned potentials made this structure. NEP89 quenched the two films, and PET-MAD relaxed them, and then, with every mass set to 25 u, melted the middle of the stack at 5000 K, held it at 3200 K for 4.5 ps, cooled it to 1400 K in 9 ps and then to 100 K, and relaxed it. r²SCAN at 500 eV (PAW, Γ point, dipole correction) then relaxed it for up to 12 steps, towards 0.12 eV/Å. Atoms tagged 0 stayed where the potentials put them, and those tagged 2 moved as one body. The undoped stacks' and crystalline oxides' values were calculated beforehand in the DFT code, with the same PAW files. A threshold shift is the vacuum step of a blank, which is the same stack with a layer of HfO₂, less this stack's.", "check_against_measurements": "This method missed its check: for six elements, differences between mean shifts were 0.32 V off, where 0.25 was allowed and predicting no change gives 0.44. That supports a large change's direction, and not its size. The other quantities are unchecked. No measured shift was compared for Rb. Measured with Ti alone, in other stacks: about +0.25 V for 1 nm of its oxide (Maeng et al., Applied Physics Letters 96, 082905, 2010).", "limits": "There is no silicon channel, gate metal or fixed charge, and the layer was put at the interface by hand. The potentials have no explicit long-range electrostatics. PET-MAD's energies favour large dipoles more than r²SCAN's do, so it probably exaggerates differences between layers. The slab's free faces can set its gap. The melt's height is fixed by an assumed volume for each oxide, which the added thickness mostly repeats.", "note": "This is one small glass. Its step scatters from glass to glass by 0.6 to 1.2 V, depending on the layer, so only the mean of many is a prediction. A state's shares are as the DFT code divides it among the atoms, and another division would give other shares.", "zero_of_the_shifts": "The blank only adds HfO₂ to HfO₂, which should shift nothing, yet its vacuum step lies 0.26 ± 0.05 V from that of the stack with no layer, for an unknown cause. So the zero of these shifts is unsure by about that much, and those from the blank were mostly more negative than the measured ones.", "threshold_shift_of_all_cells_V": {"mean": -1.564, "standard_error": 0.106, "cells": 126, "mean_from_the_stack_with_no_layer": -1.302}, "r2SCAN": {"vacuum_step_hafnia_less_silica_eV": 0.973, "slab_gap_eV": 3.251, "highest_filled_state_shares": {"O": 0.96, "Si": 0.0, "Hf": 0.04, "Rb": 0.0, "Ti": 0.0}, "lowest_empty_state_shares": {"O": 0.71, "Si": 0.22, "Hf": 0.0, "Rb": 0.07, "Ti": 0.0}, "threshold_shift_V": -2.339, "largest_force_left_eV_per_angstrom": 0.11, "dopants": {"Rb": {"effective_coordination_number": 4.61, "oxygen_bond_angstrom": 2.843, "share_of_its_oxygens_on_Si": 0.38, "share_of_its_oxygens_on_Hf": 0.58}, "Ti": {"effective_coordination_number": 4.23, "oxygen_bond_angstrom": 1.888, "share_of_its_oxygens_on_Si": 0.0, "share_of_its_oxygens_on_Hf": 0.8}}, "Si_O_Si_bridges": 47, "oxygens_on_one_Si": 2, "O_O_bonds": 0}, "structure_from_the_learned_potentials": {"cell_angstrom": [10.5, 10.5, 29.0], "elements": "O O O O O Si Si O Si Si Si Si O O O O O O Si O O O Si O Si Si O Si Si O O O O O O Si O O O O Si O O O O Si Si Si O O O Si Si Si O O O O O O O Si O O O Si O O Si Si O O Hf O O O Hf Hf O O O O Hf O O Hf O O Hf O Hf O O O Hf O O O O O Hf Hf O O O O O O O Hf O O O O O O O Hf Hf Hf Hf O O O O O Hf O O Hf Hf O O Hf Hf O O Hf Hf O Hf Hf O O Rb Ti O O O O O O Rb O Rb Rb Ti Rb Rb", "tags": "000111011101001011000011101100111010001100010100101011000010011110001111122112112121112111222211122221122222211211121122211122222212112112111221111111111111111", "positions_angstrom": [[0.65, 7.372, 8.515], [7.923, 1.244, 8.744], [8.606, 9.774, 5.731], [2.559, 3.236, 12.818], [2.999, 9.722, 10.397], [8.047, 6.532, 9.855], [7.054, 9.508, 6.174], [6.916, 6.542, 11.049], [8.222, 2.799, 9.104], [5.328, 6.33, 11.146], [3.577, 5.791, 7.106], [3.879, 8.867, 11.417], [9.646, 9.429, 8.039], [1.666, 3.479, 5.179], [8.948, 7.857, 10.025], [0.365, 2.667, 7.277], [0.374, 4.389, 12.046], [2.496, 5.919, 11.08], [6.63, 6.561, 6.909], [2.725, 1.775, 6.801], [2.504, 6.864, 6.507], [7.392, 6.573, 8.354], [2.748, 2.405, 11.45], [1.608, 1.242, 11.276], [6.999, 3.098, 11.878], [6.426, 0.661, 8.481], [5.653, 0.408, 9.863], [9.576, 4.02, 11.154], [10.016, 9.482, 6.471], [9.395, 3.806, 5.406], [9.65, 2.939, 9.926], [9.033, 5.341, 10.358], [4.676, 7.733, 10.589], [0.58, 0.2, 6.288], [6.725, 1.44, 12.098], [1.262, 1.297, 7.29], [8.175, 3.65, 7.719], [7.003, 2.709, 5.48], [7.07, 3.257, 10.205], [4.816, 5.096, 10.245], [0.353, 3.848, 6.13], [1.536, 0.612, 8.719], [5.041, 6.431, 7.198], [4.199, 1.758, 11.55], [3.737, 4.37, 6.36], [2.996, 6.477, 12.516], [5.783, 1.675, 5.789], [3.136, 2.977, 5.795], [8.59, 3.381, 12.289], [4.432, 2.27, 5.062], [4.953, 9.855, 12.166], [7.929, 3.869, 6.133], [3.214, 4.937, 9.995], [1.607, 0.018, 10.192], [6.676, 9.743, 7.747], [6.801, 7.912, 6.004], [5.627, 1.62, 7.424], [6.175, 0.134, 5.348], [4.623, 6.232, 12.643], [0.434, 5.36, 6.747], [0.163, 8.031, 6.054], [10.195, 8.5, 9.231], [0.426, 9.424, 10.364], [6.107, 3.997, 12.78], [2.909, 8.121, 12.548], [0.928, 6.899, 6.96], [2.892, 5.455, 8.538], [7.207, 5.324, 6.022], [5.428, 0.746, 11.42], [1.372, 4.225, 13.344], [2.701, 3.421, 10.188], [2.082, 5.724, 13.619], [10.257, 0.856, 18.517], [1.478, 0.17, 21.925], [10.223, 8.275, 23.935], [6.716, 1.916, 20.306], [6.632, 6.165, 18.498], [3.226, 1.587, 22.408], [10.27, 5.728, 16.785], [10.325, 9.759, 20.069], [6.727, 0.217, 23.88], [8.676, 7.568, 18.326], [10.224, 6.835, 22.412], [6.673, 7.198, 20.235], [3.169, 4.437, 19.878], [8.425, 3.458, 19.843], [4.974, 7.95, 22.121], [4.711, 7.389, 18.294], [1.461, 8.546, 19.82], [3.146, 9.667, 20.041], [4.975, 9.423, 23.51], [8.486, 5.422, 21.926], [3.225, 0.218, 23.881], [8.472, 7.948, 22.124], [3.212, 0.785, 18.567], [3.283, 1.927, 20.3], [8.354, 2.139, 18.35], [6.721, 8.276, 23.938], [4.975, 2.701, 22.118], [6.726, 5.466, 23.88], [4.975, 4.173, 23.509], [1.457, 3.439, 20.157], [5.098, 4.868, 18.215], [10.228, 5.466, 23.885], [3.225, 5.468, 23.883], [3.226, 8.278, 23.936], [8.486, 0.17, 21.926], [1.477, 5.42, 21.926], [10.227, 0.216, 23.883], [1.592, 2.863, 16.531], [1.479, 10.135, 18.215], [8.476, 2.699, 22.123], [10.203, 2.032, 20.303], [1.476, 7.104, 18.368], [1.521, 2.319, 18.522], [1.474, 7.948, 22.125], [8.956, 8.65, 15.388], [3.25, 5.925, 18.513], [3.224, 6.838, 22.41], [6.723, 6.837, 22.412], [1.476, 9.423, 23.511], [8.306, 4.989, 18.374], [10.41, 4.513, 19.559], [3.203, 7.147, 20.325], [4.98, 0.174, 21.925], [10.227, 3.026, 23.932], [8.476, 9.422, 23.51], [6.724, 3.027, 23.934], [1.478, 2.698, 22.121], [1.478, 4.172, 23.51], [8.627, 8.736, 19.996], [3.228, 3.026, 23.935], [6.694, 4.426, 20.115], [5.052, 3.355, 19.814], [6.724, 1.589, 22.41], [8.678, 10.058, 18.249], [10.457, 1.649, 16.632], [8.479, 4.172, 23.51], [4.887, 8.657, 19.854], [6.75, 9.655, 19.85], [6.708, 0.676, 18.474], [10.227, 1.585, 22.408], [4.976, 5.423, 21.924], [6.88, 10.28, 16.562], [1.052, 7.844, 15.746], [9.99, 6.077, 18.414], [3.004, 1.533, 16.506], [4.839, 10.108, 18.313], [5.116, 2.103, 18.266], [6.827, 7.186, 16.655], [0.802, 3.613, 14.684], [2.495, 4.614, 17.105], [8.646, 3.681, 16.046], [10.197, 7.232, 20.329], [9.104, 0.618, 14.297], [4.867, 3.572, 15.598], [7.935, 8.722, 16.779], [7.692, 6.494, 13.993], [4.566, 9.329, 15.71]]}, "structure_after_r2SCAN": {"cell_angstrom": [10.5, 10.5, 29.0], "elements": "O O O O O Si Si O Si Si Si Si O O O O O O Si O O O Si O Si Si O Si Si O O O O O O Si O O O O Si O O O O Si Si Si O O O Si Si Si O O O O O O O Si O O O Si O O Si Si O O Hf O O O Hf Hf O O O O Hf O O Hf O O Hf O Hf O O O Hf O O O O O Hf Hf O O O O O O O Hf O O O O O O O Hf Hf Hf Hf O O O O O Hf O O Hf Hf O O Hf Hf O O Hf Hf O Hf Hf O O Rb Ti O O O O O O Rb O Rb Rb Ti Rb Rb", "tags": "000111011101001011000011101100111010001100010100101011000010011110001111122112112121112111222211122221122222211211121122211122222212112112111221111111111111111", "positions_angstrom": [[0.65, 7.372, 8.515], [7.923, 1.244, 8.744], [8.606, 9.774, 5.731], [2.475, 3.306, 12.791], [3.042, 9.721, 10.35], [8.028, 6.556, 9.853], [7.054, 9.508, 6.174], [6.93, 6.522, 11.058], [8.213, 2.796, 9.085], [5.342, 6.283, 11.213], [3.577, 5.791, 7.106], [3.923, 8.877, 11.396], [9.646, 9.429, 8.039], [1.666, 3.479, 5.179], [8.936, 7.881, 10.025], [0.365, 2.667, 7.277], [0.398, 4.483, 11.813], [2.505, 5.968, 11.037], [6.63, 6.561, 6.909], [2.725, 1.775, 6.801], [2.504, 6.864, 6.507], [7.392, 6.573, 8.354], [2.718, 2.433, 11.458], [1.616, 1.235, 11.266], [6.976, 3.182, 11.784], [6.426, 0.661, 8.481], [5.637, 0.464, 9.855], [9.565, 4.063, 11.047], [10.016, 9.482, 6.471], [9.395, 3.806, 5.406], [9.639, 2.923, 9.878], [9.023, 5.343, 10.204], [4.74, 7.72, 10.629], [0.58, 0.2, 6.288], [6.697, 1.54, 12.061], [1.262, 1.297, 7.29], [8.175, 3.65, 7.719], [7.003, 2.709, 5.48], [7.039, 3.281, 10.119], [4.817, 5.107, 10.237], [0.353, 3.848, 6.13], [1.536, 0.612, 8.719], [5.041, 6.431, 7.198], [4.168, 1.789, 11.59], [3.737, 4.37, 6.36], [2.952, 6.525, 12.49], [5.783, 1.675, 5.789], [3.136, 2.977, 5.795], [8.563, 3.472, 12.188], [4.432, 2.27, 5.062], [4.978, 9.888, 12.136], [7.929, 3.869, 6.133], [3.22, 4.947, 9.999], [1.642, 0.009, 10.19], [6.676, 9.743, 7.747], [6.801, 7.912, 6.004], [5.627, 1.62, 7.424], [6.175, 0.134, 5.348], [4.56, 6.235, 12.669], [0.434, 5.36, 6.747], [0.163, 8.031, 6.054], [10.198, 8.5, 9.239], [0.459, 9.412, 10.354], [6.072, 4.148, 12.596], [2.903, 8.169, 12.501], [0.928, 6.899, 6.96], [2.892, 5.455, 8.538], [7.207, 5.324, 6.022], [5.408, 0.798, 11.421], [1.247, 4.319, 13.199], [2.706, 3.426, 10.173], [1.962, 5.795, 13.536], [9.766, 0.92, 18.096], [0.973, 0.24, 21.454], [9.717, 8.345, 23.464], [6.224, 2.008, 19.838], [6.137, 6.252, 18.041], [2.72, 1.656, 21.937], [9.693, 5.943, 16.219], [9.832, 9.84, 19.628], [6.221, 0.287, 23.409], [8.179, 7.668, 17.878], [9.718, 6.905, 21.94], [6.167, 7.268, 19.769], [2.667, 4.515, 19.424], [7.936, 3.548, 19.368], [4.468, 8.02, 21.65], [4.217, 7.46, 17.832], [0.959, 8.601, 19.364], [2.642, 9.735, 19.596], [4.469, 9.493, 23.039], [7.98, 5.491, 21.454], [2.719, 0.287, 23.41], [7.966, 8.017, 21.652], [2.723, 0.819, 18.153], [2.794, 2.009, 19.847], [7.862, 2.222, 17.883], [6.215, 8.346, 23.467], [4.469, 2.771, 21.647], [6.221, 5.536, 23.409], [4.469, 4.242, 23.038], [0.958, 3.53, 19.709], [4.608, 4.945, 17.757], [9.722, 5.536, 23.414], [2.719, 5.538, 23.412], [2.72, 8.347, 23.465], [7.98, 0.24, 21.454], [0.972, 5.49, 21.455], [9.721, 0.285, 23.412], [1.164, 2.859, 16.155], [0.974, 10.156, 17.763], [7.97, 2.768, 21.652], [9.69, 2.134, 19.841], [0.976, 7.148, 17.903], [1.037, 2.333, 18.111], [0.969, 8.018, 21.654], [8.532, 8.807, 15.006], [2.761, 5.985, 18.059], [2.718, 6.907, 21.939], [6.217, 6.907, 21.94], [0.97, 9.492, 23.04], [7.814, 5.074, 17.87], [9.942, 4.587, 19.003], [2.702, 7.218, 19.851], [4.474, 0.244, 21.454], [9.721, 3.095, 23.461], [7.97, 9.491, 23.039], [6.218, 3.097, 23.463], [0.972, 2.768, 21.65], [0.972, 4.241, 23.039], [8.13, 8.817, 19.575], [2.722, 3.096, 23.464], [6.209, 4.519, 19.622], [4.555, 3.439, 19.375], [6.218, 1.658, 21.938], [8.166, 10.15, 17.832], [9.998, 1.673, 16.197], [7.973, 4.242, 23.039], [4.392, 8.72, 19.42], [6.255, 9.728, 19.421], [6.206, 0.756, 18.058], [9.721, 1.655, 21.938], [4.47, 5.492, 21.453], [6.398, 10.402, 16.117], [0.622, 8.165, 15.436], [9.483, 6.177, 17.895], [2.544, 1.519, 16.079], [4.363, 10.168, 17.89], [4.611, 2.174, 17.835], [6.352, 7.339, 16.212], [0.416, 3.683, 14.36], [2.022, 4.631, 16.682], [8.214, 3.641, 15.596], [9.696, 7.3, 19.851], [8.877, 0.677, 13.901], [4.516, 3.476, 15.332], [7.457, 8.869, 16.367], [7.739, 6.457, 13.957], [4.161, 9.121, 15.417]]}, "run_times": ["melt and quench of 2 cells with the learned potential PET-MAD, 64 runs (159 atoms): 2,963 to 5,869 s each on 4 vCPUs (AMD EPYC, Intel Xeon).", "r²SCAN relaxation, 126 runs (159 atoms): 98 to 1,283 s each on 16 vCPUs (AMD EPYC, Intel Xeon).", "HSE06 single point, 4 runs (159 atoms): 597 to 708 s each on 16 vCPUs (AMD EPYC)."]}